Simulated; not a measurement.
{"formula": "Zr2N2Se", "space_group": "P6_3/mmc", "property": "point defect", "of": {"defect": "Al on Zr's site"}, "method": {"name": "HSE06 supercell at one k-point, with the atoms held where r²SCAN left them after a search in PBEsol, and corrected for its size", "program": "VASP 6.6.1, with our DFT code for the band gap and the permittivities, and pydefect 0.10.1 for the correction"}, "notes": ["Charges from +1 to −1 were calculated, in a supercell of 70 atoms whose images lie 9.7 Å apart. There, at one mean-value k-point, away from Γ, VASP relaxed nine defect structures with PBEsol, and then, with r²SCAN, the best at each charge that the defect held. A relaxation stops, often at its first step in the second functional, once it is predicted to gain under 4 meV more in the first or 8 meV in the second, and that gain is counted. One that runs out of steps may have up to 50 meV left. The size correction (after Kumagai and Oba) uses a static permittivity of 21 to 28 by axis.", "Only the nearest neighbours are listed, so longer bonds may be left out.", "A shallow level's depth isn't the hybrid's own, since the model takes its mass and permittivity from the study in r²SCAN."], "caution": "The crystal's structure or ground state is in some doubt; see the notes after the results.", "structure": {"cell": {"a": 3.653, "c": 13.259}, "sites": [["Zr", "4f", "1/3", "2/3", 0.0982], ["N", "4f", "1/3", "2/3", 0.5658], ["Se", "2b", 0, 0, 0.25]], "relaxed_in": "r²SCAN", "starting_structure": "a calculated one from the Materials Project"}, "values": {"host_band_gap_eV": 1.16, "stable_charges": [0, -1], "transition_levels": [{"charges": "0/-1", "above_valence_band_eV": 0.01, "below_conduction_band_eV": 1.14, "kind": "shallow acceptor"}]}, "ground_state": {"method": "r²SCAN", "program": "our DFT code", "energy_above_hull_meV_per_atom": 0, "magnetic_order": "none"}, "notes_on_the_results": {"notes": ["VASP then ran HSE06 on two of the defect's structures and on the perfect cell, with the atoms held. Those are the states that were stable in r²SCAN or might become so, and the hybrid hasn't tested any other charge. The valence-band top is the perfect cell's highest level, moved by r²SCAN's step from its k-point to the true top, and the gap of 1.2 eV is HSE06's by our DFT code.", "As the Fermi level rises through the gap, the defect's charge goes from 0 to −1. (0/−1) is shallow: no deeper state of its hole was found, and a hydrogen-like model with a calculated band mass of 0.47 free-electron masses binds it by roughly 0.012 eV. No positive state was found to be stable in the gap.", "Counting from the valence-band top, the study from r²SCAN's energies, in the same gap, has (0/−1) shallow, about 0.012 eV from the valence-band top by a hydrogen-like model.", "At a charge of −1, it has 4 N at 1.94 to 1.97 Å, where Zr had 4 N at 2.16 Å and 3 Se at 2.92 Å (of which 3 Se are now 3.25 Å away), and lies 0.4 Å off the site.", "The remaining notes are on the crystal's structure and ground state.", "Learned potentials relaxed some other structures of this formula and put them higher, and DFT didn't calculate them, so one may still be lower.", "At its size, the gap in r²SCAN is typically 20 to 40% too narrow, by our tests, and can be under half the real one."], "on_the_method": {"known_error": "Only two deep acceptors' levels were checked, which were 0.06 and 0.13 eV deeper than measured."}}, "run_times": {"this_property": ["Our DFT code, r²SCAN single point (10 atoms, 98 k-points): 6 s on 4 vCPUs (Intel Xeon Platinum 8488C).", "Our DFT code, HSE06 single point with band energies (10 atoms, 128 k-points, bands at 1 k-point): 42 s on 16 vCPUs (Intel Xeon).", "Our DFT code, r²SCAN single point with band energies (10 atoms, 192 k-points, bands at 4 k-points): 6 s on 4 vCPUs (Intel Xeon).", "Our DFT code, r²SCAN DFPT Γ-point phonons, permittivity and Born charges with their ground state (10 atoms, 128 k-points, further k-points of its own for the field's response): 19 s on 16 vCPUs (AMD EPYC).", "pydefect, finite-size charge corrections, 10 runs: 2 to 3 s each on 4 vCPUs (AMD EPYC), summing to 24 s.", "Its runs, timed or not, include those on the perfect crystal, and the semilocal search for the defect's structures."]}}